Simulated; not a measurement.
{"film": "amorphous La₂Si₂O₇", "guest": "Ga", "method": "Plane-wave PAW DFT in our DFT code, at Γ, in fixed periodic cells with one added atom of the guest. Many starts were proposed by a learned potential, and r²SCAN found every structure here, with a cutoff of 330 eV, coarse grids and a held total spin. Energies are single points at those structures, with a free spin and the program's search for lower electronic states, in r²SCAN, r²SCAN+rVV10 and PBEsol at 570 eV, and in HSE06 and DD-PBE0 at 510 eV. (The cutoffs are smooth, and the program's warnings quote their upper ends, 10% higher.) Another method may prefer another site, spin or path than r²SCAN's. DD-PBE0 is PBE0 with 1/ε∞ of exact exchange, here 0.31. A full shell with a wide gap was tested for a magnetic state only in r²SCAN. There is no spin–orbit coupling, and no thermal or zero-point term. A cell's highest filled and lowest empty Kohn–Sham levels are given where they lie at the guest, shifted for its images, which can put them outside the gap.", "cells": "The film is modelled by 6 periodic cells, with no surface, which were chosen from 8 for a low energy, a wide gap and few dangling bonds. First the learned potential PET-MAD-S 1.6 quenched them from the melt at a median rate of about 70 K/ps, with springs to keep hot anions from pairing. r²SCAN, in an earlier build of our DFT code, then aged each by keeping whichever of over 100 local disturbances lowered it, and r²SCAN+rVV10 relaxed it to zero stress. This record uses 2 of them.", "check_against_measurements": "We found no measured energy of solution or charge level to check these against. Ten ions' bonds in silica, two silicate glasses and As₂Se₃ were a mean of 3.7% from those in X-ray absorption, and mostly too long, which missed our mark of 3%. The measured ions have compensating charges nearby, which these lack, and six are in a glass of another composition.", "known_errors": "Cells scatter by a median 0.14 eV, and in 10 trials another seed's first search moved the stablest energy by a mean of 0.15 eV (each about 6% of a typical one), and at worst by 0.65 eV. In cells four times as large, 9 energies at charge +1 moved by a mean of 0.02 eV (about 1%), 16 at +2 by 0.10 eV (2%), and 10 at higher charges by 0.25 eV (5%), and at worst by 0.53 eV. About a tenth of charged sites have a potential that is centred away from the guest, and can be further off. VASP's r²SCAN, at the same structures, differed from 21 energies of solution by a mean of 0.04 eV (1.5%). A search twice as hard found a site over 0.1 eV lower for 16 of 81 charges, and ended that much higher for 3. Real films have rarer and deeper sites, and other defects, than a few small cells do, and their density may differ.", "film_alone": {"atoms_in_a_cell": {"La": 20, "O": 70, "Si": 20}, "density_g_per_cm3": 4.71, "r²SCAN_permittivity_at_Γ_as_a_median_of_three_cells": {"static": 13.55, "optical": 3.24}, "gap_at_Γ_eV": {"r²SCAN": 4.78, "r²SCAN+rVV10": 4.72, "PBEsol": 4.19, "HSE06": 6.01, "DD-PBE0": 7.32}}, "definitions": "An energy of solution is that of moving one atom from its own crystal (orthorhombic (α) Ga, relaxed in each semilocal method on a dense mesh), or from the vacuum, to the lowest site found in a cell. Any electrons go to or from the middle of that method's gap. A real contact sets another Fermi level, and each eV higher adds the charge × 1 eV, so a negative energy needn't mean that the metal dissolves. A charge is the whole cell's, and needn't be the guest's oxidation state. Its images are corrected by Kumagai and Oba's scheme. Charges from 0 to +3 were tried. A learned potential relaxed over 100 starts in a cell, in its voids and its bonds, and at each charge r²SCAN relaxed the lowest few and some others. In cell 1 r²SCAN also started from low sites found there for W, Ni and Mg. In cell 2 r²SCAN also started from low sites found there for Fe and Cu. The guest replaces no atom, so a slow reaction with the film could end lower. A charge has values only if r²SCAN leaves no loose electron, hole or spin in the film in at least half of the cells, though the film's own bonds may take up or give a pair of electrons. A level under 0 or over the gap lies in a band. Two of the film's atoms count as bonded up to 0.33 Å over their covalent radii's sum, unless both are Si, Ge, B or P and they share two or more N, O or C neighbours. A bond is listed as broken or made only if their distance also changes by over 0.5 Å, and a metal's contacts with metals, Si or Ge aren't listed.", "stablest_charge_at_mid-gap": {"r²SCAN": "+3", "r²SCAN+rVV10": "+3", "PBEsol": "+3", "HSE06": "+3", "DD-PBE0": "+3"}, "its_mean_energy_of_solution_eV": {"from_its_crystal": {"r²SCAN": -1.2, "r²SCAN+rVV10": -1.44, "PBEsol": -0.96}, "from_the_free_atom": {"r²SCAN": -4.04, "r²SCAN+rVV10": -4.47, "PBEsol": -4.03, "HSE06": -4.07, "DD-PBE0": -4.45}}, "references'_moments_μB": {"the_free_atom": 1.0}, "mean_charge_levels_over_the_valence_edge_eV": {"r²SCAN": {"+3/+1": 2.98, "+1/0": 4.19}, "r²SCAN+rVV10": {"+3/+1": 2.97, "+1/0": 4.16}, "PBEsol": {"+3/+1": 2.59, "+1/0": 3.86}, "HSE06": {"+3/+1": 3.77, "+1/0": 5.03}, "DD-PBE0": {"+3/+1": 4.55, "+1/0": 5.79}}, "methods_agree_on": {"the_stablest_charge": true, "the_sign_from_its_crystal": true, "the_sign_from_the_free_atom": true}, "by_charge": {"0": {"mean_from_its_crystal_eV": {"r²SCAN": 1.79, "r²SCAN+rVV10": 1.57, "PBEsol": 1.79}, "mean_from_the_free_atom_eV": {"r²SCAN": -1.05, "r²SCAN+rVV10": -1.46, "PBEsol": -1.27, "HSE06": -0.51, "DD-PBE0": -0.53}, "r²SCAN_lowest_sites": {"cell 1": {"from_its_crystal_eV": 1.69, "film's_bonds_changed": {"broken": {"La–O": 42, "Si–O": 2}, "made": {"La–O": 41, "Si–O": 2}}, "neighbours_Å": "O 1.96, O 2.16, La 3.30", "guest's_Bader_charge_e": 0.29, "cell's_moment_μB": 1.0, "guest's_Hirshfeld_moment_μB": 0.35, "highest_filled_level": {"over_the_film's_valence_edge_eV": 4.14, "share_on_the_guest": 0.38}, "atoms_within_3.6_Å_of_the_guest_xyz": "O 0.49 0.35 -1.86; O 1.79 -1.20 0.12; O -0.13 -1.73 2.32; Si 3.11 -0.29 0.43; La 0.91 2.66 -1.63; O -2.54 -0.18 2.04; La -1.27 2.05 2.25; O 3.01 1.34 0.14; O -1.11 -2.97 -0.97; La -0.66 -1.31 -3.03; O -3.41 0.31 -0.53"}, "cell 2": {"from_its_crystal_eV": 1.88, "film's_bonds_changed": {"broken": {"La–O": 2}, "made": {"La–O": 1}}, "neighbours_Å": "O 2.03, O 2.10, La 3.12, La 3.39", "guest's_Bader_charge_e": 0.25, "cell's_moment_μB": 1.0, "guest's_Hirshfeld_moment_μB": 0.4, "highest_filled_level": {"over_the_film's_valence_edge_eV": 3.15, "share_on_the_guest": 0.46}, "lowest_empty_level": {"over_the_film's_valence_edge_eV": 4.28, "share_on_the_guest": 0.34}, "atoms_within_3.6_Å_of_the_guest_xyz": "O -0.60 -0.42 1.90; O -2.06 -0.26 -0.29; O 0.24 0.62 -2.72; La 1.37 -1.52 -2.36; Si 0.04 -1.64 2.72; Si -2.91 0.65 -1.31; O 0.06 2.10 2.54; La -2.35 1.21 2.05; O 1.67 -1.34 2.61; La 2.38 1.20 2.09; La -1.90 -2.87 0.03; O -2.09 1.85 -2.03; O 3.46 -0.25 0.40"}}}, "+1": {"mean_from_its_crystal_eV": {"r²SCAN": -0.01, "r²SCAN+rVV10": -0.23, "PBEsol": 0.03}, "mean_from_the_free_atom_eV": {"r²SCAN": -2.85, "r²SCAN+rVV10": -3.26, "PBEsol": -3.03, "HSE06": -2.54, "DD-PBE0": -2.66}, "r²SCAN_lowest_sites": {"cell 1": {"from_its_crystal_eV": -0.31, "charge_correction_in_that_eV": 0.06, "film's_bonds_changed": {"broken": {"La–O": 42, "Si–O": 2}, "made": {"La–O": 42, "Si–O": 2}}, "neighbours_Å": "O 1.87, O 2.06, La 3.34", "guest's_Bader_charge_e": 0.75, "cell's_moment_μB": 0, "highest_filled_level": {"over_the_film's_valence_edge_eV": 1.59, "share_on_the_guest": 0.47}, "atoms_within_3.6_Å_of_the_guest_xyz": "O 0.14 0.15 -1.86; O 1.65 -1.22 0.09; O -0.22 -1.77 2.19; O 2.64 1.32 0.25; Si 2.98 -0.30 0.38; O -2.60 -0.21 1.93; O -1.21 -2.88 -0.92; La 0.72 2.67 -1.78; La -1.42 2.07 2.21; O -0.05 0.64 3.43; O -3.44 0.22 -0.62"}, "cell 2": {"from_its_crystal_eV": 0.28, "charge_correction_in_that_eV": 0.02, "film's_bonds_changed": {"broken": {"La–O": 7, "Si–O": 1}, "made": {"La–O": 4, "Si–O": 1}}, "neighbours_Å": "O 1.90, O 2.00, La 3.13, La 3.18", "guest's_Bader_charge_e": 0.78, "cell's_moment_μB": 0, "highest_filled_level": {"over_the_film's_valence_edge_eV": 1.42, "share_on_the_guest": 0.47}, "atoms_within_3.6_Å_of_the_guest_xyz": "O -1.31 -1.16 0.75; O -0.33 1.44 1.35; O -1.15 1.13 -2.10; Si -0.63 -2.04 1.96; O 0.93 -2.20 1.70; Si 1.06 2.14 1.81; O 1.97 2.30 0.49; La 1.84 -1.84 -1.74; O 2.00 0.49 -2.39; La 0.60 2.71 -1.55; O -0.74 -2.28 -2.13; O -3.34 1.18 0.60"}}}, "+2": {"mean_from_its_crystal_eV": {"r²SCAN": 0.0, "r²SCAN+rVV10": -0.24, "PBEsol": 0.2}, "mean_from_the_free_atom_eV": {"r²SCAN": -2.84, "r²SCAN+rVV10": -3.27, "PBEsol": -2.86, "HSE06": -2.62, "DD-PBE0": -2.86}, "r²SCAN_lowest_sites": {"cell 1": {"from_its_crystal_eV": -0.08, "charge_correction_in_that_eV": 0.42, "film's_bonds_changed": {"broken": {"La–O": 42, "Si–O": 2}, "made": {"La–O": 39, "Si–O": 2}}, "neighbours_Å": "O 1.85, O 2.07, O 2.08, O 2.09", "guest's_Bader_charge_e": 1.38, "cell's_moment_μB": 1.0, "guest's_Hirshfeld_moment_μB": 0.4, "highest_filled_level": {"over_the_film's_valence_edge_eV": 2.02, "share_on_the_guest": 0.42}, "lowest_empty_level": {"over_the_film's_valence_edge_eV": 3.5, "share_on_the_guest": 0.34}, "atoms_within_3.6_Å_of_the_guest_xyz": "O -0.02 0.39 -1.80; O -0.18 -1.32 1.59; O -1.95 0.49 0.55; O 1.80 -1.03 -0.21; O -0.96 -2.65 -1.34; Si 3.13 -0.07 -0.04; O 2.75 1.53 -0.12; Si -0.20 -0.74 3.16; La -1.30 2.49 1.88; Si -3.38 -0.22 0.30; O -0.69 0.78 3.30"}, "cell 2": {"from_its_crystal_eV": 0.07, "charge_correction_in_that_eV": 0.25, "film's_bonds_changed": {"broken": {"La–O": 7, "Si–O": 1}, "made": {"La–O": 5, "Si–O": 1}}, "neighbours_Å": "O 1.85, O 1.93, O 2.00, O 2.09, La 3.10", "guest's_Bader_charge_e": 1.43, "cell's_moment_μB": 1.0, "guest's_Hirshfeld_moment_μB": 0.37, "highest_filled_level": {"over_the_film's_valence_edge_eV": 2.47, "share_on_the_guest": 0.38}, "lowest_empty_level": {"over_the_film's_valence_edge_eV": 3.86, "share_on_the_guest": 0.32}, "atoms_within_3.6_Å_of_the_guest_xyz": "O -0.24 -1.70 0.70; O -0.58 0.18 -1.84; O 0.61 0.91 1.67; O -1.93 0.46 0.68; O -0.64 2.73 -0.65; La 1.67 2.21 -1.41; Si 0.60 -2.41 1.91; Si 2.08 1.53 1.96; La -2.58 1.44 -1.48; O 2.92 1.55 0.59; Si -3.05 -0.64 1.26; La -1.39 1.46 2.87; O 0.33 -3.00 -1.81; O 2.15 -2.36 1.53; O 2.87 -0.03 -2.15"}}}, "+3": {"mean_from_its_crystal_eV": {"r²SCAN": -1.2, "r²SCAN+rVV10": -1.44, "PBEsol": -0.96}, "mean_from_the_free_atom_eV": {"r²SCAN": -4.04, "r²SCAN+rVV10": -4.47, "PBEsol": -4.03, "HSE06": -4.07, "DD-PBE0": -4.45}, "r²SCAN_lowest_sites": {"cell 1": {"from_its_crystal_eV": -1.39, "charge_correction_in_that_eV": 0.9, "film's_bonds_changed": {"broken": {"La–O": 43, "Si–O": 2}, "made": {"La–O": 42, "Si–O": 2}}, "neighbours_Å": "O 1.82, O 1.97, O 2.00, O 2.03, O 2.04", "guest's_Bader_charge_e": 1.98, "cell's_moment_μB": 0, "highest_filled_level": {"over_the_film's_valence_edge_eV": -0.24, "share_on_the_guest": 0.01}, "atoms_within_3.6_Å_of_the_guest_xyz": "O 0.17 0.96 -1.54; O 0.10 -0.77 1.81; O 1.96 -0.41 0.09; O -0.61 -1.76 -0.81; O -1.56 1.04 0.81; Si -3.07 0.47 0.63; Si 0.11 -3.19 -0.47; Si 0.15 0.05 3.26; Si 3.23 0.62 0.30; La -0.52 -0.46 -3.30; O -3.16 -1.16 0.68; O 0.45 1.61 3.00; O 2.75 2.21 0.36; O 0.22 -3.39 1.13"}, "cell 2": {"from_its_crystal_eV": -1.01, "charge_correction_in_that_eV": 0.84, "film's_bonds_changed": {"broken": {"La–O": 7, "Si–O": 1}, "made": {"La–O": 6, "Si–O": 1}}, "neighbours_Å": "O 1.80, O 1.81, O 1.85, O 1.91", "guest's_Bader_charge_e": 1.95, "cell's_moment_μB": 0, "atoms_within_3.6_Å_of_the_guest_xyz": "O 0.22 -1.72 0.48; O 0.04 0.35 -1.77; O 0.77 0.92 1.41; O -1.79 0.40 0.55; O -0.48 2.74 -0.72; Si 0.87 -2.42 1.84; Si -2.89 -0.73 1.17; Si 2.27 1.49 1.73; La -2.41 1.53 -1.58; La 1.82 2.23 -1.63; La -1.24 1.45 2.79; O 3.05 1.43 0.33; O -2.74 -2.10 0.31; O 0.35 -1.56 3.18; O 0.50 -2.84 -2.12"}}}}, "run_times": ["the guest's starting places, by geometry alone, 2 runs: 40 to 41 s each on 4 vCPUs (Intel Xeon).", "relaxations with a learned potential, and not DFT, 16 runs (111 atoms): 5 to 35 s each on one shared H100.", "relaxations at each charge, in r²SCAN at the searches' cutoff, in our DFT code, 2 runs (111 atoms): 2,800 to 4,121 s each on 8 vCPUs (AMD EPYC 9755).", "relaxations at each charge, in r²SCAN at the searches' cutoff, in our DFT code, 11 runs (111 atoms): 284 to 1,601 s each on 4 vCPUs (AMD EPYC, AMD EPYC 9755).", "relaxations of the film with the guest taken out, in r²SCAN at the searches' cutoff, in our DFT code, 9 runs (110 atoms): 230 to 729 s each on 4 vCPUs (AMD EPYC 9755).", "single points in r²SCAN, with the search for lower states, in our DFT code, 9 runs (110 atoms): 84 to 265 s each on 8 vCPUs (AMD EPYC 9755).", "single points in r²SCAN, then r²SCAN+rVV10, then PBEsol, with the search for lower states, in our DFT code, 10 runs (110 to 111 atoms): 94 to 550 s each on 8 vCPUs (AMD EPYC, AMD EPYC 9755, Intel Xeon).", "single points in HSE06, then DD-PBE0, with the search for lower states, in our DFT code, 2 runs (110 atoms): 14 to 22 s each on one H200.", "single points in HSE06, then DD-PBE0, with the search for lower states, in our DFT code, 8 runs (111 atoms): 16 to 44 s each on one H100.", "the free atom in r²SCAN, in our DFT code (1 atoms): 166 s on 8 vCPUs (AMD EPYC).", "the free atom in r²SCAN+rVV10, in our DFT code (1 atoms): 173 s on 8 vCPUs (AMD EPYC).", "the free atom in PBEsol, in our DFT code (1 atoms): 154 s on 8 vCPUs (AMD EPYC).", "the free atom in HSE06, in our DFT code (1 atoms): 164 s on 8 vCPUs (AMD EPYC).", "the free atom in DD-PBE0, in our DFT code (1 atoms): 453 s on 8 vCPUs (AMD EPYC 9755).", "the guest's own crystal, relaxed in r²SCAN, in our DFT code (4 atoms): 36 s on 8 vCPUs (AMD EPYC).", "the guest's own crystal, relaxed in r²SCAN+rVV10, in our DFT code (4 atoms): 31 s on 8 vCPUs (AMD EPYC).", "the guest's own crystal, relaxed in PBEsol, in our DFT code (4 atoms): 22 s on 8 vCPUs (AMD EPYC)."]}